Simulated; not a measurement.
{"material": "NbPt₂ on AlN(000-1)", "family": "contacts to nitride semiconductors", "design": {"semiconductor": "AlN", "face": "(000-1)", "contact": "NbPt2"}, "name": "NbPt₂ on AlN(000-1)", "semiconductor": "AlN", "semiconductor_face": "(000-1)", "contact": "NbPt2", "contact_structure": "relaxed from COD 1523673", "contact_space_group": "Immm", "spin": "none, so any magnetic order is left out", "terminating_element": null, "segregated_element": null, "method": "Periodic cells of alternating semiconductor and contact, each with two interfaces and its own orientation of the contact, which takes the strain. The learned potential PET-MAD chose each cell's endings and arrangement. Our DFT code then relaxed all but the semiconductor's middle in r²SCAN (PAW, 480 eV). A barrier joins r²SCAN's Fermi level to the bulk's HSE06 band edges through the electrostatic potential in that middle, with spin–orbit coupling in the valence edge. It is the named face's, and the interface energy is the mean of that face's and the opposite one's. The interface energy is against the bulk semiconductor and the strained contact, whose strain energy is the learned potential's, at the chemical potentials given, which are in the middle of any range that is left free, and against the pure element for any added atoms. That with no reservoir has each cell at the potentials that favour it least, of those that the two crystals allow. A relaxation has settled once its forces are under 0.12 eV/Å and the next step promises under 0.03 eV, or once they are under 0.35 eV/Å and two steps have gained under 0.03 eV.", "check_against_measurements": {"summary": "This method failed its comparison with measurements on such contacts. Against published electron barriers of 13 contacts on GaN and AlN, it was 1.16 eV off (root mean square), though studies of n-type and p-type layers differ by more than that among themselves. Within one study, the difference between two contacts was 1.00 eV off, which is worse than the 0.42 eV of predicting none. AlGaN₂, BN, most compounds and interface energies are unchecked. That comparison came before the search was made to favour stoichiometric faces, and a rerun of most of its cases was still worse than predicting none. The calculated gaps of GaN and AlN are 3.15 and 5.61 eV, against a measured 3.43 (Liu et al., MRS Proceedings) and 6.02 (Physical Review B 82, 075208, 2010). So these values are this method's, and aren't known to be a real contact's.", "properties": {}}, "notes": ["on this polar face the barrier is rough, as the potential's slope in the semiconductor's middle is followed in a straight line to the face", "every interface is clean and at 0 K; the search lets the outer 3 to 4 Å of each crystal mix, which for a reactive metal can take up most or all of the contact, as that may be only 11 Å thick", "the search is short and can miss the lowest arrangement, and the barriers have no image lowering or band bending", "the k-mesh is shifted to leave out the zone's centre, so states at a band's very edge aren't sampled; a negative barrier means that the Fermi level lies in the band, and its size is rough", "VASP supplied the band edges' small steps from the k-mesh to the true extrema, and the spin–orbit shift", "in choosing the cells, any more or less N than a stoichiometric face has was priced at whichever end of the semiconductor's range of chemical potentials favours it least", "the search could add or remove outer atoms, so the element that meets the contact needn't be the one that usually ends this face"], "electron_barrier_eV": 2.88, "hole_barrier_eV": 2.73, "hse06_band_gap_eV": 5.61, "interface_energy_J_per_m2": 2.28, "interface_energy_with_no_reservoir_J_per_m2": 2.39, "values_are": "means over the cells", "cells_without_a_result": 0, "barrier_standard_error_eV": 0.15, "barrier_standard_error_is": "from these cells' scatter", "chemical_potentials_against_the_elements_eV": {"Al": -1.63, "N": -1.63, "Nb": -1.16, "Pt": -0.58}, "cells": [{"contact_face": "(011)", "contact_strains_percent": [3.0, -1.6], "area_angstrom2": 66.8, "formula": "Al72N72Nb19Pt40", "electron_barrier_eV": 2.79, "hole_barrier_eV": 2.82, "interface_energy_J_per_m2": 2.46, "rough_electron_barrier_at_the_opposite_face_eV": 2.66, "k_mesh": [4, 4, 1], "largest_force_eV_per_angstrom": 0.043, "relaxation_settled": true, "thickest_mixed_layer_angstrom": 0.0, "contact_atoms": 59, "contact_atoms_over_3.6_angstrom_from_the_semiconductors": 40, "structure_from_the_learned_potential": {"lattice_angstrom": [[-3.106, 5.38, 0.0], [-7.765, -8.069, 0.0], [0.329, 3.195, 37.097]], "species": ["Nb", "Nb", "Nb", "Nb", "Nb", "Pt", "Pt", "Pt", "Pt", "Pt", "Pt", "Pt", "Pt", "Pt", "Pt", "Al", "Al", "Al", "Al", "Al", "Al", "Al", "Al", "N", "N", "N", "N", "N", "N", "N", "N", "Al", "Al", "Al", "Al", "Al", "Al", "Al", "Al", "N", "N", "N", "N", "N", "N", "N", "N", "Al", "Al", "Al", "Al", "Al", "Al", "Al", "Al", "N", "N", "N", "N", "N", "N", "N", "N", "Al", "Al", "Al", "Al", "Al", "Al", "Al", "Al", "N", "N", "N", "N", "N", "N", "N", "N", "Al", "Al", "Al", "Al", "Al", "Al", "Al", "Al", "N", "N", "N", "N", "N", "N", "N", "N", "Al", "Al", "Al", "Al", "Al", "Al", "Al", "Al", "N", "N", "N", "N", "N", "N", "N", "N", "Al", "Al", "Al", "Al", "Al", "Al", "Al", "Al", "N", "N", "N", "N", "N", "N", "N", "N", "Al", "Al", "Al", "Al", "Al", "Al", "Al", "Al", "N", "N", "N", "N", "N", "N", "N", "N", "Al", "Al", "Al", "Al", "Al", "Al", "Al", "Al", "N", "N", "N", "N", "N", "N", "N", "N", "Nb", "Nb", "Nb", "Nb", "Pt", "Pt", "Pt", "Pt", "Pt", "Pt", "Pt", "Pt", "Pt", "Pt", "Nb", "Nb", "Nb", "Nb", "Nb", "Pt", "Pt", "Pt", "Pt", "Pt", "Pt", "Pt", "Pt", "Pt", "Pt", "Nb", "Nb", "Nb", "Nb", "Nb", "Pt", "Pt", "Pt", "Pt", "Pt", "Pt", "Pt", "Pt", "Pt", "Pt"], "cartesian_positions_angstrom": [[-3.223, 5.025, -14.572], [-6.928, -5.716, -14.565], [-4.212, 2.32, -14.501], [-6.036, -3.025, -14.508], [-5.139, -0.359, -14.474], [-7.652, 0.409, -13.266], [-3.633, -2.302, -13.233], [-2.728, 0.418, -13.212], [-8.614, -2.25, -13.232], [-1.817, 3.146, -13.162], [-8.009, -6.894, -12.347], [-4.249, 3.879, -12.279], [-7.052, -4.28, -12.284], [-6.066, -1.636, -12.165], [-5.088, 1.097, -12.159], [-3.096, -0.018, -10.449], [-1.553, 2.685, -10.405], [-4.64, -2.708, -10.364], [-7.761, -2.681, -10.299], [-6.201, -5.406, -10.265], [-3.087, 5.354, -10.204], [-6.235, 0.006, -10.167], [-4.664, 2.688, -10.119], [-1.578, 0.897, -9.722], [-3.135, -1.778, -9.691], [-7.792, -4.485, -9.695], [-4.672, -4.473, -9.673], [-9.287, -1.805, -9.667], [-4.631, 0.869, -9.64], [-3.064, 3.563, -9.645], [-6.215, -1.807, -9.636], [-1.564, 0.901, -7.779], [-3.124, -1.776, -7.762], [-7.771, -4.486, -7.757], [-4.667, -4.47, -7.746], [-9.306, -1.794, -7.74], [-6.211, -1.803, -7.721], [-3.086, 3.581, -7.725], [-4.649, 0.885, -7.718], [-4.666, 2.694, -7.2], [-7.768, -8.064, -7.198], [-6.214, -5.378, -7.186], [-6.218, 0.0, -7.182], [-9.309, -5.39, -7.172], [-7.764, -2.7, -7.17], [-4.656, -2.686, -7.167], [-3.098, 0.002, -7.169], [-7.765, -2.694, -5.258], [-6.214, 0.0, -5.261], [-4.661, 2.693, -5.271], [-6.213, -5.379, -5.268], [-4.656, -2.689, -5.258], [-3.1, 0.0, -5.26], [-9.313, -5.384, -5.262], [-0.002, 0.003, -5.273], [-9.319, -1.794, -4.692], [-4.661, -4.484, -4.688], [-3.104, -1.793, -4.686], [-7.764, -4.486, -4.684], [-6.213, -1.793, -4.688], [-4.659, 0.898, -4.694], [-3.106, 3.586, -4.697], [-1.55, 0.895, -4.683], [-9.318, -1.793, -2.781], [-4.659, -4.483, -2.781], [-3.106, -1.793, -2.781], [-7.765, -4.483, -2.781], [-6.212, -1.793, -2.781], [-4.659, 0.897, -2.781], [-3.106, 3.586, -2.781], [-1.553, 0.897, -2.781], [-7.765, -2.69, -2.193], [-6.212, 0.0, -2.193], [-4.659, 2.69, -2.193], [-6.212, -5.38, -2.193], [-4.659, -2.69, -2.193], [-3.106, 0.0, -2.193], [-9.318, -5.38, -2.193], [0.0, 0.0, -2.193], [-7.765, -2.69, -0.294], [-6.212, 0.0, -0.294], [-4.659, 2.69, -0.294], [-6.212, -5.38, -0.294], [-4.659, -2.69, -0.294], [-3.106, 0.0, -0.294], [-9.318, -5.38, -0.294], [0.0, 0.0, -0.294], [-9.318, -1.793, 0.294], [-4.659, -4.483, 0.294], [-3.106, -1.793, 0.294], [-7.765, -4.483, 0.294], [-6.212, -1.793, 0.294], [-4.659, 0.897, 0.294], [-3.106, 3.586, 0.294], [-1.553, 0.897, 0.294], [-9.318, -1.793, 2.193], [-4.659, -4.483, 2.193], [-3.106, -1.793, 2.193], [-7.765, -4.483, 2.193], [-6.212, -1.793, 2.193], [-4.659, 0.897, 2.193], [-3.106, 3.586, 2.193], [-1.553, 0.897, 2.193], [-7.765, -2.69, 2.781], [-6.212, 0.0, 2.781], [-4.659, 2.69, 2.781], [-6.212, -5.38, 2.781], [-4.659, -2.69, 2.781], [-3.106, 0.0, 2.781], [-9.318, -5.38, 2.781], [0.0, 0.0, 2.781], [-7.767, -2.698, 4.681], [-6.217, -0.01, 4.683], [-4.66, 2.692, 4.673], [-6.211, -5.377, 4.682], [-4.664, -2.691, 4.667], [-3.103, 0.0, 4.656], [-9.31, -5.377, 4.67], [0.01, 0.012, 4.676], [-9.305, -1.786, 5.302], [-4.663, -4.476, 5.284], [-3.118, -1.787, 5.268], [-7.764, -4.488, 5.314], [-6.218, -1.814, 5.294], [-4.653, 0.887, 5.252], [-3.096, 3.594, 5.252], [-1.557, 0.899, 5.276], [-3.096, 3.607, 7.121], [-4.647, 0.879, 7.123], [-3.125, -1.779, 7.148], [-1.561, 0.9, 7.16], [-4.664, -4.466, 7.173], [-6.226, -1.837, 7.189], [-9.294, -1.774, 7.203], [-7.761, -4.496, 7.221], [-4.659, 2.692, 7.638], [-6.209, -0.022, 7.683], [-7.763, -8.051, 7.729], [-1.581, 2.683, 7.8], [-3.099, 0.002, 7.814], [-4.646, -2.678, 7.833], [-6.188, -5.359, 7.844], [-7.78, -2.719, 7.87], [-4.634, 2.694, 9.464], [-6.204, -0.012, 9.517], [-10.83, -2.664, 9.593], [-1.668, 2.703, 9.677], [-3.128, 0.029, 9.726], [-4.624, -2.682, 9.759], [-6.12, -5.356, 9.775], [-7.845, -2.766, 9.802], [-4.706, 0.944, 10.123], [-3.216, 3.642, 10.18], [-6.243, -1.787, 10.253], [-4.503, -4.469, 10.311], [-9.371, -1.768, 10.318], [-2.983, -1.81, 10.316], [-7.819, -4.633, 10.386], [-1.505, 0.862, 10.378], [-5.737, 1.61, 11.898], [-1.492, -1.096, 11.885], [-7.992, -6.133, 11.942], [-6.459, -1.166, 12.194], [-9.852, -2.911, 12.986], [-4.012, -0.278, 13.02], [-3.004, 2.446, 12.984], [-4.896, -2.972, 13.181], [-5.737, -5.654, 13.17], [-1.444, 0.466, 14.122], [-8.262, -4.915, 14.223], [-2.35, -2.223, 14.211], [-7.371, -2.322, 14.327], [-6.366, 0.485, 14.355], [-4.831, -1.506, 15.471], [-3.87, 1.211, 15.397], [-5.798, -4.223, 15.533], [-2.966, 3.887, 15.367], [-6.732, -6.928, 15.434], [-7.347, -0.806, 16.691], [-6.397, 1.931, 16.691], [-8.292, -3.492, 16.703], [-2.356, -0.768, 16.622], [-1.432, 1.904, 16.631], [-6.676, -5.461, 17.839], [-5.728, -2.744, 17.839], [-10.716, -2.757, 17.816], [-4.783, -0.044, 17.804], [-3.857, 2.64, 17.796], [-3.245, -1.995, 19.037], [-2.327, 0.682, 19.028], [-7.293, 0.676, 19.036], [-9.178, -4.713, 19.057], [-8.242, -2.022, 19.066], [-5.746, -1.275, 20.215], [-4.816, 1.408, 20.226], [-6.684, -3.987, 20.217], [-3.891, 4.082, 20.24], [-7.622, -6.692, 20.236], [-8.181, -0.553, 21.439], [-4.145, -3.243, 21.41], [-9.115, -3.241, 21.47], [-3.218, -0.551, 21.421], [-2.288, 2.135, 21.444]]}, "structure_relaxed_in_r2scan": {"lattice_angstrom": [[-3.106, 5.38, 0.0], [-7.765, -8.069, 0.0], [0.364, 3.211, 37.117]], "species": ["Nb", "Nb", "Nb", "Nb", "Nb", "Pt", "Pt", "Pt", "Pt", "Pt", "Pt", "Pt", "Pt", "Pt", "Pt", "Al", "Al", "Al", "Al", "Al", "Al", "Al", "Al", "N", "N", "N", "N", "N", "N", "N", "N", "Al", "Al", "Al", "Al", "Al", "Al", "Al", "Al", "N", "N", "N", "N", "N", "N", "N", "N", "Al", "Al", "Al", "Al", "Al", "Al", "Al", "Al", "N", "N", "N", "N", "N", "N", "N", "N", "Al", "Al", "Al", "Al", "Al", "Al", "Al", "Al", "N", "N", "N", "N", "N", "N", "N", "N", "Al", "Al", "Al", "Al", "Al", "Al", "Al", "Al", "N", "N", "N", "N", "N", "N", "N", "N", "Al", "Al", "Al", "Al", "Al", "Al", "Al", "Al", "N", "N", "N", "N", "N", "N", "N", "N", "Al", "Al", "Al", "Al", "Al", "Al", "Al", "Al", "N", "N", "N", "N", "N", "N", "N", "N", "Al", "Al", "Al", "Al", "Al", "Al", "Al", "Al", "N", "N", "N", "N", "N", "N", "N", "N", "Al", "Al", "Al", "Al", "Al", "Al", "Al", "Al", "N", "N", "N", "N", "N", "N", "N", "N", "Nb", "Nb", "Nb", "Nb", "Pt", "Pt", "Pt", "Pt", "Pt", "Pt", "Pt", "Pt", "Pt", "Pt", "Nb", "Nb", "Nb", "Nb", "Nb", "Pt", "Pt", "Pt", "Pt", "Pt", "Pt", "Pt", "Pt", "Pt", "Pt", "Nb", "Nb", "Nb", "Nb", "Nb", "Pt", "Pt", "Pt", "Pt", "Pt", "Pt", "Pt", "Pt", "Pt", "Pt"], "cartesian_positions_angstrom": [[-3.196, 4.987, -14.602], [-6.904, -5.727, -14.583], [-4.212, 2.267, -14.521], [-6.039, -3.044, -14.522], [-5.141, -0.398, -14.486], [-7.614, 0.365, -13.311], [-3.616, -2.347, -13.266], [-2.723, 0.393, -13.216], [-8.572, -2.305, -13.306], [-1.805, 3.114, -13.153], [-8.003, -6.946, -12.38], [-4.265, 3.827, -12.314], [-7.058, -4.323, -12.294], [-6.076, -1.687, -12.179], [-5.108, 1.04, -12.181], [-3.1, -0.016, -10.462], [-1.545, 2.682, -10.411], [-4.648, -2.703, -10.37], [-7.745, -2.694, -10.3], [-6.204, -5.4, -10.276], [-3.09, 5.359, -10.234], [-6.228, 0.001, -10.189], [-4.666, 2.69, -10.162], [-1.58, 0.896, -9.715], [-3.136, -1.778, -9.689], [-7.791, -4.493, -9.668], [-4.667, -4.477, -9.668], [-9.28, -1.808, -9.67], [-4.63, 0.877, -9.634], [-3.064, 3.567, -9.648], [-6.214, -1.805, -9.617], [-1.567, 0.904, -7.798], [-3.124, -1.774, -7.782], [-7.772, -4.487, -7.764], [-4.664, -4.47, -7.763], [-9.304, -1.795, -7.763], [-6.211, -1.8, -7.731], [-3.088, 3.584, -7.751], [-4.649, 0.891, -7.738], [-4.665, 2.7, -7.19], [-7.768, -8.06, -7.194], [-6.212, -5.378, -7.179], [-6.215, 0.004, -7.17], [-9.313, -5.387, -7.164], [-7.764, -2.698, -7.159], [-4.655, -2.686, -7.16], [-3.1, 0.004, -7.164], [-7.767, -2.693, -5.263], [-6.214, 0.003, -5.267], [-4.662, 2.696, -5.279], [-6.213, -5.379, -5.274], [-4.656, -2.688, -5.264], [-3.101, 0.002, -5.268], [-9.316, -5.383, -5.268], [-0.003, 0.005, -5.282], [-9.321, -1.793, -4.684], [-4.661, -4.483, -4.68], [-3.105, -1.791, -4.679], [-7.765, -4.486, -4.678], [-6.213, -1.792, -4.681], [-4.659, 0.901, -4.686], [-3.107, 3.589, -4.689], [-1.552, 0.896, -4.678], [-9.318, -1.793, -2.781], [-4.659, -4.483, -2.781], [-3.106, -1.793, -2.781], [-7.765, -4.483, -2.781], [-6.212, -1.793, -2.781], [-4.659, 0.897, -2.781], [-3.106, 3.586, -2.781], [-1.553, 0.897, -2.781], [-7.765, -2.69, -2.193], [-6.212, 0.0, -2.193], [-4.659, 2.69, -2.193], [-6.212, -5.38, -2.193], [-4.659, -2.69, -2.193], [-3.106, 0.0, -2.193], [-9.318, -5.38, -2.193], [0.0, 0.0, -2.193], [-7.765, -2.69, -0.294], [-6.212, 0.0, -0.294], [-4.659, 2.69, -0.294], [-6.212, -5.38, -0.294], [-4.659, -2.69, -0.294], [-3.106, 0.0, -0.294], [-9.318, -5.38, -0.294], [0.0, 0.0, -0.294], [-9.318, -1.793, 0.294], [-4.659, -4.483, 0.294], [-3.106, -1.793, 0.294], [-7.765, -4.483, 0.294], [-6.212, -1.793, 0.294], [-4.659, 0.897, 0.294], [-3.106, 3.586, 0.294], [-1.553, 0.897, 0.294], [-9.318, -1.793, 2.193], [-4.659, -4.483, 2.193], [-3.106, -1.793, 2.193], [-7.765, -4.483, 2.193], [-6.212, -1.793, 2.193], [-4.659, 0.897, 2.193], [-3.106, 3.586, 2.193], [-1.553, 0.897, 2.193], [-7.765, -2.69, 2.781], [-6.212, 0.0, 2.781], [-4.659, 2.69, 2.781], [-6.212, -5.38, 2.781], [-4.659, -2.69, 2.781], [-3.106, 0.0, 2.781], [-9.318, -5.38, 2.781], [0.0, 0.0, 2.781], [-7.768, -2.698, 4.688], [-6.218, -0.01, 4.692], [-4.662, 2.691, 4.684], [-6.21, -5.377, 4.692], [-4.666, -2.691, 4.676], [-3.106, 0.001, 4.664], [-9.313, -5.377, 4.677], [0.008, 0.012, 4.686], [-9.305, -1.787, 5.292], [-4.662, -4.475, 5.278], [-3.12, -1.786, 5.258], [-7.767, -4.489, 5.299], [-6.219, -1.812, 5.285], [-4.655, 0.887, 5.246], [-3.099, 3.593, 5.244], [-1.56, 0.9, 5.264], [-3.099, 3.608, 7.128], [-4.649, 0.877, 7.133], [-3.129, -1.777, 7.152], [-1.565, 0.901, 7.16], [-4.664, -4.465, 7.186], [-6.222, -1.835, 7.195], [-9.294, -1.777, 7.21], [-7.762, -4.496, 7.219], [-4.665, 2.692, 7.624], [-6.21, -0.02, 7.679], [-7.768, -8.048, 7.706], [-1.58, 2.685, 7.777], [-3.1, 0.004, 7.796], [-4.645, -2.675, 7.816], [-6.194, -5.362, 7.811], [-7.772, -2.719, 7.847], [-4.643, 2.707, 9.459], [-6.22, -0.006, 9.53], [-10.842, -2.655, 9.586], [-1.669, 2.707, 9.674], [-3.127, 0.024, 9.733], [-4.623, -2.686, 9.767], [-6.135, -5.371, 9.758], [-7.837, -2.768, 9.805], [-4.71, 0.954, 10.11], [-3.219, 3.65, 10.142], [-6.235, -1.778, 10.252], [-4.541, -4.476, 10.258], [-9.366, -1.782, 10.258], [-2.988, -1.809, 10.292], [-7.816, -4.631, 10.355], [-1.511, 0.874, 10.348], [-5.652, 1.618, 11.921], [-1.456, -1.106, 11.912], [-8.024, -6.102, 11.97], [-6.421, -1.178, 12.212], [-9.878, -2.939, 13.007], [-3.975, -0.292, 13.029], [-2.971, 2.44, 12.986], [-4.88, -3.02, 13.148], [-5.737, -5.671, 13.168], [-1.455, 0.466, 14.14], [-8.255, -4.918, 14.223], [-2.34, -2.236, 14.212], [-7.358, -2.349, 14.306], [-6.38, 0.468, 14.32], [-4.84, -1.521, 15.468], [-3.888, 1.188, 15.396], [-5.802, -4.233, 15.532], [-2.985, 3.882, 15.374], [-6.748, -6.939, 15.444], [-7.344, -0.807, 16.675], [-6.399, 1.931, 16.661], [-8.299, -3.502, 16.692], [-2.36, -0.762, 16.618], [-1.431, 1.913, 16.631], [-6.671, -5.459, 17.843], [-5.732, -2.752, 17.836], [-10.719, -2.758, 17.813], [-4.795, -0.046, 17.798], [-3.87, 2.638, 17.796], [-3.228, -1.983, 19.014], [-2.317, 0.701, 19.024], [-7.28, 0.671, 19.015], [-9.177, -4.713, 19.063], [-8.248, -2.037, 19.048], [-5.734, -1.274, 20.202], [-4.805, 1.404, 20.211], [-6.675, -3.98, 20.214], [-3.876, 4.079, 20.224], [-7.606, -6.696, 20.227], [-8.17, -0.563, 21.407], [-4.134, -3.245, 21.37], [-9.099, -3.246, 21.483], [-3.204, -0.552, 21.399], [-2.271, 2.134, 21.447]]}}, {"contact_face": "(110)", "contact_strains_percent": [-2.4, -3.5], "area_angstrom2": 58.5, "formula": "Al63N63Nb18Pt36", "electron_barrier_eV": 3.13, "hole_barrier_eV": 2.48, "interface_energy_J_per_m2": 2.08, "rough_electron_barrier_at_the_opposite_face_eV": 3.12, "k_mesh": [4, 4, 1], "largest_force_eV_per_angstrom": 0.117, "relaxation_settled": true, "thickest_mixed_layer_angstrom": 0.0, "contact_atoms": 54, "contact_atoms_over_3.6_angstrom_from_the_semiconductors": 36, "structure_from_the_learned_potential": {"lattice_angstrom": [[6.212, 5.38, 0.0], [-7.765, 2.69, 0.0], [-1.242, -1.085, 37.435]], "species": ["Nb", "Pt", "Nb", "Nb", "Pt", "Pt", "Pt", "Pt", "Pt", "Nb", "Nb", "Pt", "Nb", "Pt", "Pt", "Pt", "Pt", "Pt", "Al", "Al", "Al", "Al", "Al", "Al", "Al", "N", "N", "N", "N", "N", "N", "N", "Al", "Al", "Al", "Al", "Al", "Al", "Al", "N", "N", "N", "N", "N", "N", "N", "Al", "Al", "Al", "Al", "Al", "Al", "Al", "N", "N", "N", "N", "N", "N", "N", "Al", "Al", "Al", "Al", "Al", "Al", "Al", "N", "N", "N", "N", "N", "N", "N", "Al", "Al", "Al", "Al", "Al", "Al", "Al", "N", "N", "N", "N", "N", "N", "N", "Al", "Al", "Al", "Al", "Al", "Al", "Al", "N", "N", "N", "N", "N", "N", "N", "Al", "Al", "Al", "Al", "Al", "Al", "Al", "N", "N", "N", "N", "N", "N", "N", "Al", "Al", "Al", "Al", "Al", "Al", "Al", "N", "N", "N", "N", "N", "N", "N", "Al", "Al", "Al", "Al", "Al", "Al", "Al", "N", "N", "N", "N", "N", "N", "N", "Nb", "Nb", "Nb", "Pt", "Pt", "Pt", "Pt", "Pt", "Pt", "Pt", "Nb", "Pt", "Nb", "Nb", "Pt", "Pt", "Pt", "Pt", "Nb", "Nb", "Nb", "Pt", "Pt", "Pt", "Pt", "Pt", "Pt", "Nb", "Nb", "Nb", "Pt", "Pt", "Pt", "Pt", "Pt", "Pt"], "cartesian_positions_angstrom": [[0.699, 1.591, -15.471], [2.795, 3.411, -15.568], [2.253, 6.116, -15.244], [-2.423, 5.226, -14.992], [0.191, 4.287, -15.197], [4.835, 5.198, -15.515], [-0.348, 7.015, -14.9], [-4.514, 3.419, -14.944], [-1.876, 2.51, -15.086], [3.678, 4.477, -13.132], [-5.682, 2.734, -12.714], [1.621, 2.696, -13.022], [-0.908, 3.573, -12.847], [1.132, 5.386, -12.685], [-0.486, 0.891, -12.899], [-3.56, 4.498, -12.559], [-1.51, 6.257, -12.441], [-3.039, 1.802, -12.306], [1.572, 2.698, -10.484], [0.009, 5.422, -10.302], [-3.082, 5.383, -10.258], [6.176, 5.374, -10.349], [3.048, 5.478, -10.288], [-4.504, 2.66, -10.165], [-1.65, 2.606, -10.21], [-0.038, 3.559, -9.831], [3.097, 3.631, -9.778], [-6.168, 3.56, -9.845], [-1.545, 6.296, -9.636], [1.526, 6.274, -9.555], [-1.546, 0.849, -9.605], [-3.069, 3.631, -9.524], [3.1, 3.604, -7.81], [-0.011, 3.576, -7.819], [-6.203, 3.581, -7.82], [-1.55, 6.283, -7.73], [1.544, 6.267, -7.681], [-1.548, 0.877, -7.712], [-3.096, 3.606, -7.656], [1.55, 2.686, -7.253], [-0.014, 5.348, -7.172], [-3.121, 5.414, -7.162], [-7.735, 2.697, -7.176], [-1.534, 2.681, -7.166], [3.106, 5.368, -7.153], [-4.672, 2.7, -7.163], [-4.668, 2.696, -5.256], [-3.112, 5.396, -5.258], [-1.539, 2.686, -5.259], [-0.006, 5.365, -5.263], [0.014, 0.004, -5.265], [1.553, 2.689, -5.301], [3.107, 5.371, -5.255], [-6.212, 3.598, -4.684], [3.094, 3.581, -4.682], [-3.102, 3.589, -4.695], [-1.551, 6.278, -4.684], [-1.549, 0.891, -4.686], [0.009, 3.578, -4.684], [1.548, 6.275, -4.69], [-6.212, 3.586, -2.781], [3.106, 3.586, -2.781], [-3.106, 3.586, -2.781], [-1.553, 6.276, -2.781], [-1.553, 0.897, -2.781], [0.0, 3.586, -2.781], [1.553, 6.276, -2.781], [-4.659, 2.69, -2.193], [-3.106, 5.38, -2.193], [-1.553, 2.69, -2.193], [0.0, 5.38, -2.193], [0.0, 0.0, -2.193], [1.553, 2.69, -2.193], [3.106, 5.38, -2.193], [-4.659, 2.69, -0.294], [-3.106, 5.38, -0.294], [-1.553, 2.69, -0.294], [0.0, 5.38, -0.294], [0.0, 0.0, -0.294], [1.553, 2.69, -0.294], [3.106, 5.38, -0.294], [-6.212, 3.586, 0.294], [3.106, 3.586, 0.294], [-3.106, 3.586, 0.294], [-1.553, 6.276, 0.294], [-1.553, 0.897, 0.294], [0.0, 3.586, 0.294], [1.553, 6.276, 0.294], [-6.212, 3.586, 2.193], [3.106, 3.586, 2.193], [-3.106, 3.586, 2.193], [-1.553, 6.276, 2.193], [-1.553, 0.897, 2.193], [0.0, 3.586, 2.193], [1.553, 6.276, 2.193], [-4.659, 2.69, 2.781], [-3.106, 5.38, 2.781], [-1.553, 2.69, 2.781], [0.0, 5.38, 2.781], [0.0, 0.0, 2.781], [1.553, 2.69, 2.781], [3.106, 5.38, 2.781], [-4.647, 2.688, 4.673], [-3.113, 5.369, 4.674], [-1.556, 2.701, 4.673], [0.001, 5.375, 4.675], [0.002, 0.001, 4.681], [1.556, 2.693, 4.674], [3.102, 5.381, 4.675], [-6.192, 3.588, 5.259], [3.108, 3.587, 5.286], [-3.105, 3.583, 5.322], [-1.562, 6.261, 5.253], [-1.563, 0.913, 5.253], [-0.0, 3.581, 5.291], [1.549, 6.279, 5.286], [-1.571, 0.936, 7.128], [-6.172, 3.588, 7.136], [-1.573, 6.248, 7.127], [1.544, 6.278, 7.18], [3.109, 3.586, 7.181], [-0.0, 3.58, 7.189], [-3.105, 3.579, 7.24], [6.21, 5.387, 7.593], [3.115, 5.393, 7.752], [1.56, 2.676, 7.781], [-0.02, 5.382, 7.76], [-3.114, 5.381, 7.831], [-1.539, 2.695, 7.86], [-4.661, 2.672, 7.854], [-1.566, 8.073, 9.395], [3.156, 5.411, 9.629], [1.544, 2.621, 9.67], [-0.071, 5.431, 9.643], [-3.111, 5.43, 9.746], [-4.706, 2.615, 9.783], [-1.48, 2.684, 9.799], [-1.466, 0.841, 10.228], [-1.568, 6.405, 10.206], [-6.315, 3.512, 10.232], [3.036, 3.643, 10.259], [1.545, 6.147, 10.294], [0.096, 3.654, 10.311], [-3.108, 3.576, 10.352], [1.46, 4.546, 11.925], [-7.758, 2.626, 12.001], [-3.124, 3.583, 12.389], [-2.454, 0.93, 12.536], [3.945, 3.58, 12.339], [1.067, 7.05, 12.811], [-1.123, 5.486, 12.82], [-5.716, 4.37, 12.408], [-0.531, 2.804, 12.575], [2.433, 5.444, 14.796], [-1.693, 1.907, 14.875], [-2.25, 4.56, 15.252], [-0.144, 6.364, 15.125], [-4.822, 5.434, 14.683], [-6.919, 3.62, 14.654], [-2.684, 7.225, 14.538], [-4.282, 2.795, 15.25], [0.406, 3.688, 14.989], [-1.781, 8.246, 17.099], [1.325, 4.686, 17.316], [-3.352, 3.79, 17.572], [-3.853, 6.448, 17.012], [-0.771, 2.865, 17.373], [0.774, 7.362, 17.689], [-5.897, 4.666, 17.048], [3.393, 6.471, 17.304], [-1.274, 5.604, 17.682], [-1.935, 2.142, 19.786], [-0.394, 6.633, 20.026], [-5.012, 5.711, 19.527], [2.21, 5.725, 19.798], [-2.476, 4.832, 20.12], [-7.109, 3.894, 19.453], [0.164, 3.945, 19.787], [-4.512, 3.069, 20.119], [-2.942, 7.512, 19.464]]}, "structure_relaxed_in_r2scan": {"lattice_angstrom": [[6.212, 5.38, 0.0], [-7.765, 2.69, 0.0], [-1.24, -1.107, 37.458]], "species": ["Nb", "Pt", "Nb", "Nb", "Pt", "Pt", "Pt", "Pt", "Pt", "Nb", "Nb", "Pt", "Nb", "Pt", "Pt", "Pt", "Pt", "Pt", "Al", "Al", "Al", "Al", "Al", "Al", "Al", "N", "N", "N", "N", "N", "N", "N", "Al", "Al", "Al", "Al", "Al", "Al", "Al", "N", "N", "N", "N", "N", "N", "N", "Al", "Al", "Al", "Al", "Al", "Al", "Al", "N", "N", "N", "N", "N", "N", "N", "Al", "Al", "Al", "Al", "Al", "Al", "Al", "N", "N", "N", "N", "N", "N", "N", "Al", "Al", "Al", "Al", "Al", "Al", "Al", "N", "N", "N", "N", "N", "N", "N", "Al", "Al", "Al", "Al", "Al", "Al", "Al", "N", "N", "N", "N", "N", "N", "N", "Al", "Al", "Al", "Al", "Al", "Al", "Al", "N", "N", "N", "N", "N", "N", "N", "Al", "Al", "Al", "Al", "Al", "Al", "Al", "N", "N", "N", "N", "N", "N", "N", "Al", "Al", "Al", "Al", "Al", "Al", "Al", "N", "N", "N", "N", "N", "N", "N", "Nb", "Nb", "Nb", "Pt", "Pt", "Pt", "Pt", "Pt", "Pt", "Pt", "Nb", "Pt", "Nb", "Nb", "Pt", "Pt", "Pt", "Pt", "Nb", "Nb", "Nb", "Pt", "Pt", "Pt", "Pt", "Pt", "Pt", "Nb", "Nb", "Nb", "Pt", "Pt", "Pt", "Pt", "Pt", "Pt"], "cartesian_positions_angstrom": [[0.703, 1.584, -15.463], [2.78, 3.404, -15.577], [2.269, 6.094, -15.207], [-2.446, 5.244, -15.102], [0.172, 4.269, -15.229], [4.816, 5.197, -15.574], [-0.353, 7.013, -14.983], [-4.512, 3.404, -14.998], [-1.896, 2.51, -15.066], [3.636, 4.504, -13.187], [-5.706, 2.754, -12.78], [1.594, 2.744, -13.046], [-0.962, 3.612, -12.858], [1.062, 5.424, -12.675], [-0.527, 0.936, -13.032], [-3.585, 4.516, -12.627], [-1.561, 6.324, -12.522], [-3.062, 1.818, -12.292], [1.572, 2.704, -10.487], [0.007, 5.436, -10.305], [-3.072, 5.379, -10.291], [6.174, 5.345, -10.349], [3.054, 5.486, -10.285], [-4.508, 2.663, -10.188], [-1.649, 2.61, -10.198], [-0.033, 3.564, -9.808], [3.102, 3.631, -9.773], [-6.179, 3.562, -9.836], [-1.549, 6.283, -9.612], [1.527, 6.281, -9.546], [-1.534, 0.847, -9.6], [-3.074, 3.635, -9.524], [3.105, 3.603, -7.831], [-0.009, 3.579, -7.835], [-6.205, 3.579, -7.843], [-1.552, 6.278, -7.739], [1.543, 6.268, -7.694], [-1.543, 0.875, -7.726], [-3.099, 3.609, -7.676], [1.552, 2.686, -7.246], [-0.013, 5.348, -7.16], [-3.123, 5.413, -7.149], [-7.733, 2.696, -7.166], [-1.536, 2.682, -7.162], [3.107, 5.368, -7.15], [-4.673, 2.702, -7.156], [-4.669, 2.697, -5.264], [-3.115, 5.395, -5.262], [-1.541, 2.687, -5.267], [-0.006, 5.364, -5.267], [0.015, 0.004, -5.271], [1.553, 2.688, -5.311], [3.107, 5.371, -5.262], [-6.211, 3.598, -4.676], [3.093, 3.582, -4.675], [-3.102, 3.589, -4.686], [-1.551, 6.278, -4.677], [-1.549, 0.892, -4.679], [0.009, 3.578, -4.678], [1.549, 6.276, -4.683], [-6.212, 3.586, -2.781], [3.106, 3.586, -2.781], [-3.106, 3.586, -2.781], [-1.553, 6.276, -2.781], [-1.553, 0.897, -2.781], [0.0, 3.586, -2.781], [1.553, 6.276, -2.781], [-4.659, 2.69, -2.193], [-3.106, 5.38, -2.193], [-1.553, 2.69, -2.193], [0.0, 5.38, -2.193], [0.0, 0.0, -2.193], [1.553, 2.69, -2.193], [3.106, 5.38, -2.193], [-4.659, 2.69, -0.294], [-3.106, 5.38, -0.294], [-1.553, 2.69, -0.294], [0.0, 5.38, -0.294], [0.0, 0.0, -0.294], [1.553, 2.69, -0.294], [3.106, 5.38, -0.294], [-6.212, 3.586, 0.294], [3.106, 3.586, 0.294], [-3.106, 3.586, 0.294], [-1.553, 6.276, 0.294], [-1.553, 0.897, 0.294], [0.0, 3.586, 0.294], [1.553, 6.276, 0.294], [-6.212, 3.586, 2.193], [3.106, 3.586, 2.193], [-3.106, 3.586, 2.193], [-1.553, 6.276, 2.193], [-1.553, 0.897, 2.193], [0.0, 3.586, 2.193], [1.553, 6.276, 2.193], [-4.659, 2.69, 2.781], [-3.106, 5.38, 2.781], [-1.553, 2.69, 2.781], [0.0, 5.38, 2.781], [0.0, 0.0, 2.781], [1.553, 2.69, 2.781], [3.106, 5.38, 2.781], [-4.65, 2.69, 4.679], [-3.114, 5.374, 4.681], [-1.556, 2.702, 4.678], [-0.001, 5.379, 4.684], [0.0, 0.006, 4.691], [1.554, 2.696, 4.682], [3.103, 5.385, 4.684], [-6.193, 3.592, 5.255], [3.107, 3.591, 5.274], [-3.106, 3.585, 5.301], [-1.563, 6.268, 5.246], [-1.561, 0.916, 5.253], [-0.002, 3.584, 5.278], [1.549, 6.282, 5.275], [-1.568, 0.938, 7.147], [-6.177, 3.599, 7.149], [-1.573, 6.259, 7.137], [1.548, 6.282, 7.183], [3.106, 3.594, 7.181], [-0.005, 3.588, 7.188], [-3.106, 3.583, 7.225], [6.214, 5.393, 7.599], [3.115, 5.396, 7.737], [1.554, 2.694, 7.76], [-0.017, 5.388, 7.729], [-3.117, 5.379, 7.792], [-1.546, 2.706, 7.837], [-4.659, 2.683, 7.824], [-1.559, 8.078, 9.424], [3.152, 5.414, 9.639], [1.536, 2.662, 9.671], [-0.066, 5.439, 9.626], [-3.114, 5.43, 9.722], [-4.719, 2.632, 9.769], [-1.489, 2.693, 9.803], [-1.471, 0.856, 10.197], [-1.574, 6.388, 10.155], [-6.305, 3.555, 10.201], [3.06, 3.633, 10.212], [1.541, 6.173, 10.244], [0.071, 3.678, 10.283], [-3.126, 3.589, 10.349], [1.379, 4.639, 12.001], [-7.866, 2.737, 12.076], [-3.167, 3.636, 12.383], [-2.545, 1.025, 12.563], [3.888, 3.657, 12.275], [0.999, 7.147, 12.803], [-1.196, 5.569, 12.732], [-5.784, 4.444, 12.406], [-0.574, 2.861, 12.614], [2.339, 5.425, 14.71], [-1.726, 1.918, 14.875], [-2.304, 4.569, 15.122], [-0.187, 6.347, 15.033], [-4.861, 5.464, 14.658], [-6.964, 3.618, 14.688], [-2.756, 7.247, 14.52], [-4.322, 2.787, 15.21], [0.336, 3.687, 15.08], [-1.769, 8.198, 17.119], [1.34, 4.643, 17.322], [-3.313, 3.743, 17.48], [-3.857, 6.409, 17.062], [-0.744, 2.812, 17.455], [0.813, 7.286, 17.647], [-5.864, 4.606, 17.068], [3.424, 6.422, 17.246], [-1.263, 5.568, 17.6], [-1.875, 2.031, 19.757], [-0.314, 6.511, 20.004], [-4.943, 5.606, 19.539], [2.29, 5.612, 19.787], [-2.383, 4.719, 20.053], [-7.01, 3.765, 19.48], [0.253, 3.823, 19.812], [-4.405, 2.935, 20.08], [-2.863, 7.426, 19.506]]}}, {"contact_face": "(013)", "contact_strains_percent": [-2.4, -2.8], "area_angstrom2": 58.5, "formula": "Al63N63Nb18Pt34", "electron_barrier_eV": 3.13, "hole_barrier_eV": 2.48, "interface_energy_J_per_m2": 2.31, "rough_electron_barrier_at_the_opposite_face_eV": 3.23, "k_mesh": [4, 4, 1], "largest_force_eV_per_angstrom": 0.113, "relaxation_settled": true, "thickest_mixed_layer_angstrom": 0.0, "contact_atoms": 52, "contact_atoms_over_3.6_angstrom_from_the_semiconductors": 36, "structure_from_the_learned_potential": {"lattice_angstrom": [[6.212, 5.38, 0.0], [-7.765, 2.69, 0.0], [0.452, 0.539, 36.829]], "species": ["Pt", "Pt", "Pt", "Pt", "Pt", "Pt", "Nb", "Nb", "Nb", "Nb", "Nb", "Nb", "Pt", "Pt", "Pt", "Pt", "Pt", "Pt", "Al", "Al", "Al", "Al", "Al", "Al", "Al", "N", "N", "N", "N", "N", "N", "N", "Al", "Al", "Al", "Al", "Al", "Al", "Al", "N", "N", "N", "N", "N", "N", "N", "Al", "Al", "Al", "Al", "Al", "Al", "Al", "N", "N", "N", "N", "N", "N", "N", "Al", "Al", "Al", "Al", "Al", "Al", "Al", "N", "N", "N", "N", "N", "N", "N", "Al", "Al", "Al", "Al", "Al", "Al", "Al", "N", "N", "N", "N", "N", "N", "N", "Al", "Al", "Al", "Al", "Al", "Al", "Al", "N", "N", "N", "N", "N", "N", "N", "Al", "Al", "Al", "Al", "Al", "Al", "Al", "N", "N", "N", "N", "N", "N", "N", "Al", "Al", "Al", "Al", "Al", "Al", "Al", "N", "N", "N", "N", "N", "N", "N", "Al", "Al", "Al", "Al", "Al", "Al", "Al", "N", "N", "N", "N", "N", "N", "N", "Nb", "Pt", "Pt", "Pt", "Pt", "Nb", "Nb", "Pt", "Nb", "Pt", "Nb", "Pt", "Nb", "Pt", "Pt", "Pt", "Pt", "Pt", "Pt", "Nb", "Nb", "Nb", "Pt", "Pt", "Pt", "Pt", "Pt", "Pt", "Nb", "Nb", "Nb", "Pt", "Pt", "Pt"], "cartesian_positions_angstrom": [[4.086, 3.988, -15.183], [2.0, 2.186, -15.166], [-1.059, 5.739, -15.15], [-3.134, 3.962, -15.141], [-5.198, 2.163, -15.13], [-0.05, 0.396, -15.13], [1.508, 4.863, -15.154], [-2.623, 1.284, -15.128], [-0.578, 3.064, -15.081], [-4.237, 5.207, -12.967], [-2.124, 6.955, -12.931], [-6.291, 3.412, -12.856], [3.095, 5.173, -12.786], [1.005, 3.407, -12.719], [0.442, 6.14, -12.68], [-1.071, 1.602, -12.684], [-3.721, 2.575, -12.616], [-1.671, 4.359, -12.523], [-1.572, 2.726, -10.336], [-0.012, 5.365, -10.325], [1.545, 2.733, -10.301], [-0.043, 0.05, -10.273], [3.102, 5.385, -10.284], [-4.606, 2.636, -10.267], [-3.034, 5.336, -10.24], [-6.198, 3.587, -9.779], [3.138, 3.562, -9.703], [-1.546, 6.318, -9.672], [-0.009, 3.588, -9.657], [-1.575, 0.929, -9.656], [1.546, 6.243, -9.644], [-3.1, 3.576, -9.601], [-6.207, 3.587, -7.783], [3.115, 3.58, -7.765], [-0.008, 3.586, -7.753], [-1.549, 6.287, -7.746], [-1.563, 0.909, -7.747], [1.547, 6.263, -7.746], [-3.102, 3.581, -7.715], [1.558, 2.683, -7.198], [0.005, 0.014, -7.193], [-4.672, 2.687, -7.179], [3.106, 5.37, -7.177], [-3.101, 5.385, -7.17], [-0.008, 5.377, -7.167], [-1.55, 2.689, -7.148], [-4.664, 2.689, -5.268], [-3.105, 5.384, -5.263], [-1.55, 2.688, -5.255], [-0.001, 5.378, -5.264], [0.003, 0.004, -5.274], [1.554, 2.687, -5.278], [3.106, 5.376, -5.268], [-6.213, 3.588, -4.687], [3.103, 3.584, -4.686], [-3.109, 3.587, -4.687], [-1.552, 6.281, -4.686], [-1.552, 0.891, -4.685], [0.005, 3.585, -4.684], [1.554, 6.275, -4.686], [-6.212, 3.586, -2.781], [3.106, 3.586, -2.781], [-3.106, 3.586, -2.781], [-1.553, 6.276, -2.781], [-1.553, 0.897, -2.781], [0.0, 3.586, -2.781], [1.553, 6.276, -2.781], [-4.659, 2.69, -2.193], [-3.106, 5.38, -2.193], [-1.553, 2.69, -2.193], [0.0, 5.38, -2.193], [0.0, 0.0, -2.193], [1.553, 2.69, -2.193], [3.106, 5.38, -2.193], [-4.659, 2.69, -0.294], [-3.106, 5.38, -0.294], [-1.553, 2.69, -0.294], [0.0, 5.38, -0.294], [0.0, 0.0, -0.294], [1.553, 2.69, -0.294], [3.106, 5.38, -0.294], [-6.212, 3.586, 0.294], [3.106, 3.586, 0.294], [-3.106, 3.586, 0.294], [-1.553, 6.276, 0.294], [-1.553, 0.897, 0.294], [0.0, 3.586, 0.294], [1.553, 6.276, 0.294], [-6.212, 3.586, 2.193], [3.106, 3.586, 2.193], [-3.106, 3.586, 2.193], [-1.553, 6.276, 2.193], [-1.553, 0.897, 2.193], [0.0, 3.586, 2.193], [1.553, 6.276, 2.193], [-4.659, 2.69, 2.781], [-3.106, 5.38, 2.781], [-1.553, 2.69, 2.781], [0.0, 5.38, 2.781], [0.0, 0.0, 2.781], [1.553, 2.69, 2.781], [3.106, 5.38, 2.781], [-4.657, 2.691, 4.679], [-3.107, 5.378, 4.676], [-1.554, 2.69, 4.675], [0.001, 5.381, 4.68], [0.003, 0.0, 4.675], [1.555, 2.689, 4.675], [3.107, 5.38, 4.675], [-6.211, 3.588, 5.282], [3.106, 3.587, 5.279], [-3.105, 3.586, 5.283], [-1.558, 6.276, 5.275], [-1.551, 0.896, 5.273], [0.0, 3.583, 5.272], [1.557, 6.277, 5.28], [0.001, 3.585, 7.159], [-1.543, 0.891, 7.159], [-1.568, 6.274, 7.166], [3.109, 3.586, 7.171], [1.558, 6.284, 7.174], [-6.206, 3.591, 7.176], [-3.113, 3.584, 7.178], [-0.006, 5.379, 7.739], [-1.548, 2.679, 7.77], [-7.759, 2.688, 7.774], [1.553, 2.703, 7.779], [3.122, 5.381, 7.778], [-4.662, 2.693, 7.786], [-3.118, 5.372, 7.791], [-0.011, 5.42, 9.609], [-1.567, 2.668, 9.647], [3.12, 5.396, 9.663], [-1.517, 8.047, 9.665], [1.561, 2.697, 9.67], [-3.11, 5.355, 9.699], [-4.664, 2.697, 9.707], [1.55, 6.27, 10.15], [-1.567, 6.259, 10.196], [-6.212, 3.614, 10.214], [-0.017, 3.609, 10.226], [-3.097, 3.551, 10.229], [3.101, 3.608, 10.296], [-1.511, 0.879, 10.298], [-0.21, 3.933, 12.218], [1.417, 6.007, 12.24], [-6.217, 4.021, 12.289], [-1.968, 6.115, 12.318], [-2.842, 3.109, 12.322], [-1.209, 0.858, 12.355], [3.026, 3.84, 12.368], [4.627, 4.441, 14.515], [-4.691, 2.591, 14.565], [2.575, 2.534, 14.576], [-0.503, 6.232, 14.638], [0.479, 0.797, 14.656], [-2.594, 4.474, 14.659], [-2.123, 1.797, 14.658], [2.055, 5.282, 14.704], [-0.03, 3.538, 14.726], [-3.157, 2.958, 16.967], [-1.074, 4.746, 16.986], [1.002, 6.54, 16.97], [1.508, 3.854, 17.032], [3.576, 5.662, 16.98], [-0.585, 2.051, 17.02], [-1.614, 7.447, 16.989], [-5.753, 3.859, 17.028], [-3.694, 5.666, 16.968], [-1.099, 0.586, 19.309], [0.963, 2.375, 19.325], [3.039, 4.171, 19.299], [-4.215, 4.179, 19.331], [-2.142, 5.967, 19.322], [-6.283, 2.378, 19.349], [0.437, 5.08, 19.377], [-3.706, 1.501, 19.373], [-1.637, 3.291, 19.38]]}, "structure_relaxed_in_r2scan": {"lattice_angstrom": [[6.212, 5.38, 0.0], [-7.765, 2.69, 0.0], [0.574, 0.49, 36.862]], "species": ["Pt", "Pt", "Pt", "Pt", "Pt", "Pt", "Nb", "Nb", "Nb", "Nb", "Nb", "Nb", "Pt", "Pt", "Pt", "Pt", "Pt", "Pt", "Al", "Al", "Al", "Al", "Al", "Al", "Al", "N", "N", "N", "N", "N", "N", "N", "Al", "Al", "Al", "Al", "Al", "Al", "Al", "N", "N", "N", "N", "N", "N", "N", "Al", "Al", "Al", "Al", "Al", "Al", "Al", "N", "N", "N", "N", "N", "N", "N", "Al", "Al", "Al", "Al", "Al", "Al", "Al", "N", "N", "N", "N", "N", "N", "N", "Al", "Al", "Al", "Al", "Al", "Al", "Al", "N", "N", "N", "N", "N", "N", "N", "Al", "Al", "Al", "Al", "Al", "Al", "Al", "N", "N", "N", "N", "N", "N", "N", "Al", "Al", "Al", "Al", "Al", "Al", "Al", "N", "N", "N", "N", "N", "N", "N", "Al", "Al", "Al", "Al", "Al", "Al", "Al", "N", "N", "N", "N", "N", "N", "N", "Al", "Al", "Al", "Al", "Al", "Al", "Al", "N", "N", "N", "N", "N", "N", "N", "Nb", "Pt", "Pt", "Pt", "Pt", "Nb", "Nb", "Pt", "Nb", "Pt", "Nb", "Pt", "Nb", "Pt", "Pt", "Pt", "Pt", "Pt", "Pt", "Nb", "Nb", "Nb", "Pt", "Pt", "Pt", "Pt", "Pt", "Pt", "Nb", "Nb", "Nb", "Pt", "Pt", "Pt"], "cartesian_positions_angstrom": [[4.017, 3.987, -15.226], [1.921, 2.195, -15.206], [-1.134, 5.752, -15.193], [-3.204, 3.968, -15.163], [-5.258, 2.155, -15.162], [-0.126, 0.416, -15.178], [1.445, 4.872, -15.21], [-2.689, 1.284, -15.205], [-0.65, 3.084, -15.149], [-4.294, 5.222, -13.026], [-2.164, 6.973, -12.991], [-6.349, 3.405, -12.934], [3.051, 5.18, -12.829], [0.96, 3.391, -12.745], [0.357, 6.084, -12.759], [-1.148, 1.636, -12.766], [-3.819, 2.56, -12.664], [-1.767, 4.343, -12.47], [-1.55, 2.719, -10.327], [-0.006, 5.379, -10.338], [1.546, 2.74, -10.302], [-0.013, 0.034, -10.258], [3.124, 5.374, -10.315], [-4.592, 2.656, -10.273], [-3.014, 5.316, -10.23], [-6.183, 3.597, -9.751], [3.154, 3.555, -9.706], [-1.53, 6.309, -9.647], [-0.001, 3.6, -9.644], [-1.559, 0.918, -9.657], [1.565, 6.245, -9.663], [-3.085, 3.559, -9.581], [-6.195, 3.589, -7.794], [3.127, 3.578, -7.784], [0.002, 3.59, -7.759], [-1.537, 6.284, -7.75], [-1.552, 0.908, -7.762], [1.56, 6.261, -7.771], [-3.09, 3.574, -7.718], [1.568, 2.686, -7.19], [0.015, 0.014, -7.183], [-4.662, 2.681, -7.172], [3.116, 5.369, -7.175], [-3.092, 5.382, -7.163], [0.008, 5.379, -7.158], [-1.536, 2.685, -7.14], [-4.66, 2.686, -5.272], [-3.101, 5.383, -5.267], [-1.544, 2.687, -5.258], [0.006, 5.379, -5.267], [0.008, 0.005, -5.278], [1.561, 2.688, -5.281], [3.111, 5.375, -5.275], [-6.208, 3.588, -4.679], [3.109, 3.584, -4.679], [-3.104, 3.586, -4.68], [-1.547, 6.28, -4.68], [-1.548, 0.892, -4.677], [0.01, 3.585, -4.676], [1.56, 6.275, -4.678], [-6.212, 3.586, -2.781], [3.106, 3.586, -2.781], [-3.106, 3.586, -2.781], [-1.553, 6.276, -2.781], [-1.553, 0.897, -2.781], [0.0, 3.586, -2.781], [1.553, 6.276, -2.781], [-4.659, 2.69, -2.193], [-3.106, 5.38, -2.193], [-1.553, 2.69, -2.193], [0.0, 5.38, -2.193], [0.0, 0.0, -2.193], [1.553, 2.69, -2.193], [3.106, 5.38, -2.193], [-4.659, 2.69, -0.294], [-3.106, 5.38, -0.294], [-1.553, 2.69, -0.294], [0.0, 5.38, -0.294], [0.0, 0.0, -0.294], [1.553, 2.69, -0.294], [3.106, 5.38, -0.294], [-6.212, 3.586, 0.294], [3.106, 3.586, 0.294], [-3.106, 3.586, 0.294], [-1.553, 6.276, 0.294], [-1.553, 0.897, 0.294], [0.0, 3.586, 0.294], [1.553, 6.276, 0.294], [-6.212, 3.586, 2.193], [3.106, 3.586, 2.193], [-3.106, 3.586, 2.193], [-1.553, 6.276, 2.193], [-1.553, 0.897, 2.193], [0.0, 3.586, 2.193], [1.553, 6.276, 2.193], [-4.659, 2.69, 2.781], [-3.106, 5.38, 2.781], [-1.553, 2.69, 2.781], [0.0, 5.38, 2.781], [0.0, 0.0, 2.781], [1.553, 2.69, 2.781], [3.106, 5.38, 2.781], [-4.66, 2.694, 4.686], [-3.109, 5.382, 4.683], [-1.556, 2.694, 4.681], [-0.003, 5.384, 4.686], [0.0, 0.004, 4.683], [1.552, 2.693, 4.68], [3.103, 5.384, 4.681], [-6.212, 3.594, 5.273], [3.102, 3.592, 5.27], [-3.106, 3.59, 5.274], [-1.559, 6.28, 5.27], [-1.554, 0.9, 5.264], [-0.002, 3.588, 5.265], [1.553, 6.28, 5.272], [-0.002, 3.592, 7.163], [-1.547, 0.9, 7.16], [-1.572, 6.281, 7.174], [3.102, 3.596, 7.172], [1.55, 6.286, 7.178], [-6.21, 3.603, 7.18], [-3.115, 3.59, 7.182], [-0.013, 5.382, 7.734], [-1.548, 2.689, 7.756], [-7.763, 2.699, 7.751], [1.549, 2.715, 7.774], [3.116, 5.391, 7.761], [-4.668, 2.697, 7.762], [-3.127, 5.381, 7.768], [-0.028, 5.429, 9.625], [-1.576, 2.684, 9.65], [3.114, 5.416, 9.662], [-1.524, 8.066, 9.657], [1.553, 2.713, 9.687], [-3.126, 5.375, 9.69], [-4.675, 2.707, 9.691], [1.536, 6.277, 10.142], [-1.585, 6.283, 10.159], [-6.215, 3.627, 10.193], [-0.026, 3.619, 10.243], [-3.11, 3.57, 10.193], [3.093, 3.632, 10.29], [-1.515, 0.899, 10.271], [-0.286, 3.867, 12.236], [1.35, 6.05, 12.229], [-6.189, 3.937, 12.293], [-1.899, 6.08, 12.302], [-2.896, 3.142, 12.294], [-1.25, 0.841, 12.338], [3.086, 3.928, 12.362], [4.664, 4.4, 14.536], [-4.706, 2.568, 14.522], [2.593, 2.52, 14.49], [-0.499, 6.167, 14.662], [0.478, 0.748, 14.653], [-2.585, 4.442, 14.666], [-2.151, 1.752, 14.604], [2.065, 5.241, 14.684], [-0.002, 3.477, 14.733], [-3.136, 2.936, 16.952], [-1.051, 4.718, 16.993], [1.023, 6.519, 16.945], [1.537, 3.831, 17.038], [3.594, 5.629, 16.971], [-0.581, 2.015, 17.016], [-1.595, 7.42, 16.988], [-5.755, 3.834, 17.002], [-3.68, 5.63, 16.961], [-1.073, 0.549, 19.301], [0.993, 2.336, 19.319], [3.076, 4.138, 19.29], [-4.194, 4.147, 19.322], [-2.112, 5.922, 19.327], [-6.257, 2.341, 19.338], [0.47, 5.045, 19.358], [-3.68, 1.476, 19.343], [-1.61, 3.254, 19.365]]}}, {"contact_face": "(001)", "contact_strains_percent": [4.3, -4.2], "area_angstrom2": 66.8, "formula": "Al72N72Nb18Pt34", "electron_barrier_eV": 2.48, "hole_barrier_eV": 3.13, "interface_energy_J_per_m2": 2.28, "rough_electron_barrier_at_the_opposite_face_eV": 2.76, "k_mesh": [6, 2, 1], "largest_force_eV_per_angstrom": 0.071, "relaxation_settled": true, "thickest_mixed_layer_angstrom": 0.0, "contact_atoms": 52, "contact_atoms_over_3.6_angstrom_from_the_semiconductors": 32, "structure_from_the_learned_potential": {"lattice_angstrom": [[4.659, 2.69, 0.0], [-6.212, 10.759, 0.0], [-1.849, 3.461, 35.333]], "species": ["Nb", "Nb", "Nb", "Nb", "Nb", "Nb", "Pt", "Pt", "Pt", "Pt", "Pt", "Pt", "Pt", "Pt", "Pt", "Pt", "Al", "Al", "Al", "Al", "Al", "Al", "Al", "Al", "N", "N", "N", "N", "N", "N", "N", "N", "Al", "Al", "Al", "Al", "Al", "Al", "Al", "Al", "N", "N", "N", "N", "N", "N", "N", "N", "Al", "Al", "Al", "Al", "Al", "Al", "Al", "Al", "N", "N", "N", "N", "N", "N", "N", "N", "Al", "Al", "Al", "Al", "Al", "Al", "Al", "Al", "N", "N", "N", "N", "N", "N", "N", "N", "Al", "Al", "Al", "Al", "Al", "Al", "Al", "Al", "N", "N", "N", "N", "N", "N", "N", "N", "Al", "Al", "Al", "Al", "Al", "Al", "Al", "Al", "N", "N", "N", "N", "N", "N", "N", "N", "Al", "Al", "Al", "Al", "Al", "Al", "Al", "Al", "N", "N", "N", "N", "N", "N", "N", "N", "Al", "Al", "Al", "Al", "Al", "Al", "Al", "Al", "N", "N", "N", "N", "N", "N", "N", "N", "Al", "Al", "Al", "Al", "Al", "Al", "Al", "Al", "N", "N", "N", "N", "N", "N", "N", "N", "Nb", "Nb", "Nb", "Nb", "Nb", "Nb", "Pt", "Pt", "Pt", "Pt", "Pt", "Pt", "Pt", "Pt", "Pt", "Pt", "Pt", "Pt", "Nb", "Nb", "Nb", "Nb", "Nb", "Nb", "Pt", "Pt", "Pt", "Pt", "Pt", "Pt", "Pt", "Pt", "Pt", "Pt", "Pt", "Pt"], "cartesian_positions_angstrom": [[-1.627, 5.676, -14.806], [-3.608, 9.105, -14.811], [-1.27, 10.434, -14.788], [0.697, 7.028, -14.8], [0.507, 2.019, -14.7], [2.825, 3.352, -14.68], [-3.764, 6.716, -13.232], [-1.437, 8.062, -13.11], [0.081, 0.087, -12.829], [-1.379, 2.604, -12.828], [0.994, 3.865, -12.685], [2.357, 1.513, -12.686], [-1.402, 5.282, -12.33], [-3.804, 9.469, -12.323], [-1.514, 10.882, -12.321], [0.959, 6.594, -12.324], [1.572, 2.697, -10.382], [-1.535, 8.085, -10.403], [-0.001, 0.015, -10.302], [-1.536, 2.679, -10.303], [-3.106, 5.384, -10.269], [-4.655, 8.062, -10.24], [-3.116, 10.782, -10.194], [0.015, 5.364, -10.176], [3.103, 3.581, -9.692], [0.003, 8.96, -9.709], [1.541, 0.92, -9.669], [-1.561, 6.307, -9.684], [-3.084, 8.951, -9.678], [0.016, 3.565, -9.666], [-1.551, 11.672, -9.644], [1.574, 6.271, -9.645], [3.1, 3.582, -7.773], [-0.005, 8.96, -7.77], [1.543, 0.911, -7.749], [0.007, 3.57, -7.746], [-1.559, 6.286, -7.752], [-3.1, 8.96, -7.747], [-1.552, 11.664, -7.726], [1.563, 6.275, -7.726], [-0.005, 5.377, -7.19], [-3.112, 10.757, -7.186], [-0.004, 0.008, -7.174], [-1.548, 2.681, -7.174], [0.002, 10.752, -7.185], [-3.109, 5.385, -7.182], [1.558, 2.693, -7.164], [-1.549, 8.072, -7.175], [-4.657, 8.066, -5.268], [-3.11, 10.759, -5.267], [1.552, 8.071, -5.267], [-1.55, 8.07, -5.264], [3.109, 5.376, -5.264], [-0.002, 5.377, -5.269], [-0.002, 0.004, -5.265], [1.557, 2.691, -5.262], [-1.553, 11.654, -4.691], [1.552, 0.896, -4.683], [0.0, 8.966, -4.684], [-3.106, 8.965, -4.688], [1.552, 6.275, -4.691], [-1.554, 6.275, -4.687], [3.106, 3.586, -4.678], [0.0, 3.586, -4.685], [-1.553, 11.656, -2.781], [1.553, 0.897, -2.781], [0.0, 8.966, -2.781], [-3.106, 8.966, -2.781], [1.553, 6.276, -2.781], [-1.553, 6.276, -2.781], [3.106, 3.586, -2.781], [0.0, 3.586, -2.781], [-4.659, 8.069, -2.193], [-3.106, 10.759, -2.193], [1.553, 8.069, -2.193], [-1.553, 8.069, -2.193], [3.106, 5.38, -2.193], [0.0, 5.38, -2.193], [0.0, 0.0, -2.193], [1.553, 2.69, -2.193], [-4.659, 8.069, -0.294], [-3.106, 10.759, -0.294], [1.553, 8.069, -0.294], [-1.553, 8.069, -0.294], [3.106, 5.38, -0.294], [0.0, 5.38, -0.294], [0.0, 0.0, -0.294], [1.553, 2.69, -0.294], [-1.553, 11.656, 0.294], [1.553, 0.897, 0.294], [0.0, 8.966, 0.294], [-3.106, 8.966, 0.294], [1.553, 6.276, 0.294], [-1.553, 6.276, 0.294], [3.106, 3.586, 0.294], [0.0, 3.586, 0.294], [-1.553, 11.656, 2.193], [1.553, 0.897, 2.193], [0.0, 8.966, 2.193], [-3.106, 8.966, 2.193], [1.553, 6.276, 2.193], [-1.553, 6.276, 2.193], [3.106, 3.586, 2.193], [0.0, 3.586, 2.193], [-4.659, 8.069, 2.781], [-3.106, 10.759, 2.781], [1.553, 8.069, 2.781], [-1.553, 8.069, 2.781], [3.106, 5.38, 2.781], [0.0, 5.38, 2.781], [0.0, 0.0, 2.781], [1.553, 2.69, 2.781], [-4.656, 8.069, 4.678], [-3.105, 10.76, 4.668], [1.554, 8.068, 4.676], [-1.552, 8.066, 4.67], [3.104, 5.382, 4.67], [-0.001, 5.38, 4.676], [0.002, 0.0, 4.668], [1.555, 2.691, 4.678], [-1.556, 11.657, 5.276], [1.553, 0.892, 5.276], [-0.002, 8.96, 5.276], [-3.098, 8.969, 5.276], [1.551, 6.276, 5.29], [-1.554, 6.274, 5.29], [3.113, 3.591, 5.276], [-0.006, 3.586, 5.276], [-0.011, 3.581, 7.16], [-0.01, 8.958, 7.16], [-3.087, 8.976, 7.162], [3.124, 3.597, 7.162], [-4.661, 11.646, 7.163], [-1.563, 11.658, 7.162], [-1.557, 6.275, 7.184], [1.551, 6.274, 7.184], [-4.646, 8.077, 7.716], [1.566, 2.696, 7.718], [-0.001, 5.365, 7.788], [1.54, 8.075, 7.791], [-1.551, 13.438, 7.797], [-3.114, 10.765, 7.798], [-1.555, 8.061, 7.809], [3.098, 5.38, 7.809], [-4.628, 8.07, 9.563], [1.567, 2.717, 9.565], [0.027, 5.298, 9.666], [1.497, 8.132, 9.67], [-6.168, 10.706, 9.696], [-3.126, 10.82, 9.698], [-1.528, 8.062, 9.717], [-1.544, 2.71, 9.718], [1.514, 0.972, 10.27], [-1.504, 11.582, 10.27], [-1.534, 6.225, 10.287], [1.52, 6.314, 10.286], [3.137, 3.574, 10.278], [-3.098, 8.995, 10.279], [-0.049, 9.04, 10.296], [0.038, 3.509, 10.297], [-1.108, 10.338, 12.093], [0.654, 1.91, 12.096], [-1.411, 5.524, 12.267], [0.988, 6.744, 12.27], [2.959, 3.228, 12.322], [-3.478, 8.992, 12.324], [-3.336, 11.494, 13.402], [-5.674, 10.162, 13.402], [-1.241, 7.911, 13.46], [-1.516, 3.008, 13.46], [-3.575, 6.555, 13.477], [0.802, 4.352, 13.48], [-1.077, 10.401, 14.937], [0.722, 1.904, 14.939], [-1.351, 5.47, 15.074], [0.975, 6.822, 15.077], [3.055, 3.254, 15.06], [-3.398, 9.054, 15.062], [-3.55, 6.58, 16.436], [-1.489, 3.02, 16.439], [-5.62, 10.181, 16.356], [-1.215, 7.926, 16.439], [0.838, 4.361, 16.436], [-3.291, 11.527, 16.352], [-3.412, 9.042, 17.789], [-1.353, 5.469, 17.864], [0.714, 1.896, 17.738], [-1.086, 10.394, 17.739], [0.979, 6.814, 17.868], [3.04, 3.246, 17.788], [-3.56, 6.61, 19.375], [-1.469, 2.993, 19.378], [-5.625, 10.181, 19.173], [-1.228, 7.958, 19.352], [0.86, 4.336, 19.352], [-3.296, 11.525, 19.186]]}, "structure_relaxed_in_r2scan": {"lattice_angstrom": [[4.659, 2.69, 0.0], [-6.212, 10.759, 0.0], [-1.888, 3.439, 35.288]], "species": ["Nb", "Nb", "Nb", "Nb", "Nb", "Nb", "Pt", "Pt", "Pt", "Pt", "Pt", "Pt", "Pt", "Pt", "Pt", "Pt", "Al", "Al", "Al", "Al", "Al", "Al", "Al", "Al", "N", "N", "N", "N", "N", "N", "N", "N", "Al", "Al", "Al", "Al", "Al", "Al", "Al", "Al", "N", "N", "N", "N", "N", "N", "N", "N", "Al", "Al", "Al", "Al", "Al", "Al", "Al", "Al", "N", "N", "N", "N", "N", "N", "N", "N", "Al", "Al", "Al", "Al", "Al", "Al", "Al", "Al", "N", "N", "N", "N", "N", "N", "N", "N", "Al", "Al", "Al", "Al", "Al", "Al", "Al", "Al", "N", "N", "N", "N", "N", "N", "N", "N", "Al", "Al", "Al", "Al", "Al", "Al", "Al", "Al", "N", "N", "N", "N", "N", "N", "N", "N", "Al", "Al", "Al", "Al", "Al", "Al", "Al", "Al", "N", "N", "N", "N", "N", "N", "N", "N", "Al", "Al", "Al", "Al", "Al", "Al", "Al", "Al", "N", "N", "N", "N", "N", "N", "N", "N", "Al", "Al", "Al", "Al", "Al", "Al", "Al", "Al", "N", "N", "N", "N", "N", "N", "N", "N", "Nb", "Nb", "Nb", "Nb", "Nb", "Nb", "Pt", "Pt", "Pt", "Pt", "Pt", "Pt", "Pt", "Pt", "Pt", "Pt", "Pt", "Pt", "Nb", "Nb", "Nb", "Nb", "Nb", "Nb", "Pt", "Pt", "Pt", "Pt", "Pt", "Pt", "Pt", "Pt", "Pt", "Pt", "Pt", "Pt"], "cartesian_positions_angstrom": [[-1.596, 5.639, -14.779], [-3.621, 9.146, -14.797], [-1.284, 10.473, -14.768], [0.723, 6.998, -14.778], [0.515, 2.029, -14.735], [2.847, 3.369, -14.703], [-3.757, 6.737, -13.285], [-1.423, 8.088, -13.112], [0.14, 0.049, -12.864], [-1.403, 2.711, -12.881], [0.996, 3.915, -12.734], [2.379, 1.53, -12.707], [-1.44, 5.427, -12.254], [-3.733, 9.406, -12.266], [-1.48, 10.858, -12.272], [0.939, 6.67, -12.269], [1.578, 2.704, -10.436], [-1.526, 8.088, -10.431], [0.007, 0.016, -10.353], [-1.533, 2.69, -10.358], [-3.106, 5.383, -10.214], [-4.656, 8.067, -10.2], [-3.12, 10.788, -10.187], [0.018, 5.356, -10.167], [3.11, 3.59, -9.725], [-0.0, 8.963, -9.668], [1.535, 0.928, -9.675], [-1.554, 6.312, -9.648], [-3.077, 8.952, -9.647], [0.019, 3.555, -9.672], [-1.555, 11.686, -9.626], [1.582, 6.262, -9.625], [3.102, 3.584, -7.815], [-0.011, 8.958, -7.761], [1.538, 0.914, -7.776], [0.008, 3.563, -7.774], [-1.557, 6.287, -7.747], [-3.098, 8.96, -7.746], [-1.557, 11.671, -7.734], [1.566, 6.267, -7.733], [-0.003, 5.37, -7.181], [-3.116, 10.761, -7.178], [-0.006, 0.013, -7.172], [-1.545, 2.677, -7.17], [-0.002, 10.756, -7.172], [-3.109, 5.379, -7.169], [1.564, 2.695, -7.17], [-1.552, 8.07, -7.152], [-4.66, 8.068, -5.269], [-3.112, 10.762, -5.273], [1.552, 8.068, -5.267], [-1.552, 8.07, -5.26], [3.111, 5.372, -5.273], [-0.001, 5.373, -5.274], [-0.004, 0.008, -5.274], [1.558, 2.692, -5.275], [-1.555, 11.657, -4.686], [1.551, 0.898, -4.68], [0.001, 8.966, -4.676], [-3.108, 8.967, -4.68], [1.553, 6.273, -4.686], [-1.552, 6.274, -4.68], [3.106, 3.586, -4.674], [0.001, 3.584, -4.68], [-1.553, 11.656, -2.781], [1.553, 0.897, -2.781], [0.0, 8.966, -2.781], [-3.106, 8.966, -2.781], [1.553, 6.276, -2.781], [-1.553, 6.276, -2.781], [3.106, 3.586, -2.781], [0.0, 3.586, -2.781], [-4.659, 8.069, -2.193], [-3.106, 10.759, -2.193], [1.553, 8.069, -2.193], [-1.553, 8.069, -2.193], [3.106, 5.38, -2.193], [0.0, 5.38, -2.193], [0.0, 0.0, -2.193], [1.553, 2.69, -2.193], [-4.659, 8.069, -0.294], [-3.106, 10.759, -0.294], [1.553, 8.069, -0.294], [-1.553, 8.069, -0.294], [3.106, 5.38, -0.294], [0.0, 5.38, -0.294], [0.0, 0.0, -0.294], [1.553, 2.69, -0.294], [-1.553, 11.656, 0.294], [1.553, 0.897, 0.294], [0.0, 8.966, 0.294], [-3.106, 8.966, 0.294], [1.553, 6.276, 0.294], [-1.553, 6.276, 0.294], [3.106, 3.586, 0.294], [0.0, 3.586, 0.294], [-1.553, 11.656, 2.193], [1.553, 0.897, 2.193], [0.0, 8.966, 2.193], [-3.106, 8.966, 2.193], [1.553, 6.276, 2.193], [-1.553, 6.276, 2.193], [3.106, 3.586, 2.193], [0.0, 3.586, 2.193], [-4.659, 8.069, 2.781], [-3.106, 10.759, 2.781], [1.553, 8.069, 2.781], [-1.553, 8.069, 2.781], [3.106, 5.38, 2.781], [0.0, 5.38, 2.781], [0.0, 0.0, 2.781], [1.553, 2.69, 2.781], [-4.656, 8.071, 4.687], [-3.104, 10.762, 4.675], [1.555, 8.069, 4.683], [-1.549, 8.069, 4.676], [3.108, 5.383, 4.676], [0.001, 5.381, 4.683], [0.003, 0.001, 4.676], [1.556, 2.691, 4.687], [-1.555, 11.658, 5.269], [1.554, 0.894, 5.27], [0.0, 8.963, 5.271], [-3.095, 8.971, 5.265], [1.556, 6.277, 5.277], [-1.551, 6.278, 5.277], [3.115, 3.594, 5.266], [-0.003, 3.588, 5.272], [-0.008, 3.584, 7.172], [-0.006, 8.96, 7.171], [-3.085, 8.978, 7.161], [3.126, 3.599, 7.162], [-4.658, 11.648, 7.17], [-1.559, 11.66, 7.169], [-1.552, 6.281, 7.179], [1.559, 6.275, 7.179], [-4.64, 8.081, 7.7], [1.572, 2.7, 7.703], [0.005, 5.376, 7.759], [1.551, 8.075, 7.762], [-1.55, 13.443, 7.778], [-3.11, 10.764, 7.778], [-1.555, 8.064, 7.792], [3.1, 5.38, 7.793], [-4.628, 8.07, 9.562], [1.566, 2.719, 9.567], [0.031, 5.31, 9.648], [1.506, 8.132, 9.652], [-6.175, 10.7, 9.696], [-3.136, 10.819, 9.698], [-1.53, 8.06, 9.726], [-1.548, 2.712, 9.729], [1.503, 0.978, 10.23], [-1.506, 11.571, 10.228], [-1.526, 6.217, 10.262], [1.517, 6.328, 10.265], [3.138, 3.57, 10.276], [-3.102, 8.999, 10.275], [-0.036, 9.034, 10.233], [0.038, 3.528, 10.234], [-1.158, 10.332, 12.092], [0.62, 1.869, 12.098], [-1.426, 5.484, 12.25], [0.946, 6.75, 12.26], [2.932, 3.212, 12.336], [-3.498, 8.975, 12.336], [-3.376, 11.485, 13.431], [-5.7, 10.132, 13.428], [-1.266, 7.894, 13.472], [-1.545, 2.992, 13.475], [-3.603, 6.551, 13.494], [0.782, 4.335, 13.493], [-1.133, 10.378, 14.917], [0.674, 1.872, 14.919], [-1.394, 5.448, 15.02], [0.933, 6.798, 15.027], [3.014, 3.219, 15.026], [-3.45, 9.036, 15.026], [-3.586, 6.566, 16.411], [-1.527, 3.002, 16.408], [-5.651, 10.154, 16.362], [-1.255, 7.911, 16.409], [0.81, 4.336, 16.412], [-3.331, 11.516, 16.361], [-3.443, 9.028, 17.776], [-1.388, 5.453, 17.816], [0.678, 1.88, 17.725], [-1.12, 10.374, 17.726], [0.943, 6.801, 17.822], [3.006, 3.232, 17.778], [-3.589, 6.59, 19.323], [-1.505, 2.983, 19.327], [-5.658, 10.16, 19.16], [-1.254, 7.934, 19.305], [0.823, 4.33, 19.306], [-3.33, 11.504, 19.194]]}}], "notes_on_the_results": {"notes": ["the search could add or remove atoms at the chemical potentials given, as if from a reservoir, and the interface energy includes what that gained; had the two crystals been their only source, with pure elements left over, the same cells would give 2.39 J/m², or less if those elements reacted in turn"]}, "run_times": ["structure search with the learned potential PET-MAD, 7 runs (124 to 203 atoms): 638 to 1,165 s each on 16 vCPUs (AMD EPYC).", "r²SCAN relaxation in our DFT code, 4 runs (178 to 203 atoms): 262 to 561 s each on 16 vCPUs (AMD EPYC, Intel Xeon).", "r²SCAN single point in our DFT code (203 atoms): 931 s on 16 vCPUs (AMD EPYC).", "r²SCAN single point in our DFT code, 3 runs (178 to 196 atoms): 218 to 647 s each on 16 vCPUs (AMD EPYC, Intel Xeon)."]}